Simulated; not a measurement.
{"formula": "C3H6P2O3", "space_group": "Pmn2_1", "property": "spin–orbit splittings at the band edges", "method": {"name": "r²SCAN with spin–orbit coupling", "program": "dft", "known_error": "In our tests on 11 semiconductors with no atom heavier than tellurium, r²SCAN's split-off energies were typically 5% under the measured ones (in Carrier and Wei, arXiv:cond-mat/0403409), while its gaps are usually too narrow, and its spin splittings have had only one test against measurement (Sakano et al., arXiv:1205.3005)."}, "notes": ["The bands, and so the gap, were made self-consistent with spin–orbit coupling, with no atom moved.", "Coordinates of k are in the reciprocal axes of the conventional cell.", "The remaining notes are on the crystal's structure and ground state.", "In a crystal of molecules, the gap in r²SCAN+rVV10 was typically 35 to 45% narrower than by G₀W₀ in our tests."], "values": {"r²SCAN_gap_without_the_coupling_eV": 5.11, "r²SCAN_gap_with_the_coupling_eV": 5.11, "valence_top_at": "zone-boundary point k = (0.5, 0.5, 0.5)", "conduction_bottom_at": "near k = (0.33, 0.5, 0)", "valence_spin_splitting_meV": 0, "valence_spin_splitting_coefficient_α_eV_Å": "under 0.05", "conduction_spin_splitting_meV": 1}, "structure": {"cell": {"a": 8.258, "b": 5.699, "c": 6.276}, "sites": [["C", "2a", 0, 0.011, 0], ["C", "4b", 0.1682, 0.3865, 0.1708], ["H", "4b", 0.1074, 0.9419, 0.9203], ["H", "4b", 0.1752, 0.5739, 0.2042], ["H", "4b", 0.2176, 0.668, 0.5976], ["P", "2a", 0, 0.0935, 0.423], ["P", "2a", 0, 0.3346, 0.9816], ["O", "2a", 0, 0.9195, 0.217], ["O", "4b", 0.1533, 0.2636, 0.3727]], "relaxed_in": "r²SCAN+rVV10", "starting_structure": "a measured one from the Crystallography Open Database"}, "ground_state": {"method": "r²SCAN+rVV10", "program": "dft", "energy_above_hull_meV_per_atom": 326, "magnetic_order": "none"}, "notes_on_the_results": {"notes": ["Without the coupling, neither edge is a threefold level that lies clear of the other bands, so no split-off energy is given.", "Spins at the valence edge: the band's two branches lie within 1 meV of each other. Near the zone-boundary point k = (0.5, 0.5, 0.5) they have no splitting that is linear in k, or one with a coefficient under 0.05 eV Å.", "Spins at the conduction edge: the band's two branches lie within 1 meV of each other. The edge lies 0.127 Å⁻¹ from the zone-boundary point k = (0.5, 0.5, 0), where time reversal makes them meet, and 22 meV lower than the band there. That is more than the splitting, so the edge has been moved by something else, and no linear coefficient describes it.", "The remaining notes are on the crystal's structure and ground state.", "Its volume ends 5% smaller than in the measured structure from which it began. The calculation leaves out thermal and zero-point expansion."]}, "run_times": {"this_property": ["r²SCAN single point (28 atoms, 36 k-points): 16 s on 4 vCPUs (Intel Xeon).", "r²SCAN single point (28 atoms, 144 k-points): 8 s on 16 vCPUs (Intel Xeon).", "r²SCAN single point with band energies, 2 runs (28 atoms, 36 k-points): 9 s (bands at 45 k-points) and 11 s (bands at 73 k-points) on 16 vCPUs (Intel Xeon).", "r²SCAN+SOC single point with band energies (28 atoms, 36 k-points, with a search for the band edges over many further k-points): 69 s on 16 vCPUs (Intel Xeon).", "Together these used 27 vCPU-minutes."]}}